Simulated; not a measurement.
{"formula": "Hf2TiSe4", "space_group": "C2/m", "property": "plasma frequency and Fermi velocity", "method": {"name": "r²SCAN", "program": "The DFT code and BoltzTraP2 26.3.1", "known_error": "In our tests on 28 metals, its plasma frequencies missed the measured ones by 13% in the median and were mostly too high, most of all in the magnets Fe and FeSn, at 1.7 and 2.6 times the measured."}, "notes": ["BoltzTraP2 interpolated the bands from 4148 irreducible k-points. The sums over the Fermi surface are at 300 K, without spin–orbit coupling. The plasma frequency is Drude's, unscreened. All electrons are taken to have one mean free path λ, which isn't calculated. Correlations that make electrons heavier are left out.", "These are the figures of the magnetic order that is given, and can change much with that order.", "The remaining notes are on the crystal's structure and ground state.", "Without a U, r²SCAN can turn an insulating sulfide or selenide with moments into a metal, as r²SCAN did GaV₄S₈ in our tests, though most such metals had no gap in HSE06 either.", "r²SCAN can give a metal moments that are too large, or that the real one lacks, and can choose the wrong order."], "values": {"plasma_frequency_eV": 2.02, "rms_fermi_velocity_1e5_m_per_s": 3.11, "resistivity_times_mean_free_path_1e-16_ohm_m2": 43.0, "lowest_plasma_frequency_eV": 1.7, "highest_plasma_frequency_eV": 2.5, "resistivity_times_mean_free_path_along_best_axis_1e-16_ohm_m2": 30.5, "resistivity_times_mean_free_path_along_worst_axis_1e-16_ohm_m2": 61.1}, "structure": {"cell": {"a": 14.295, "b": 3.639, "c": 6.483, "beta": 116.48}, "sites": [["Hf", "4i", 0.2534, 0, 0.2751], ["Ti", "2a", 0, 0, 0], ["Se", "4i", 0.1152, 0, 0.4469], ["Se", "4i", 0.3727, 0, 0.0392]], "relaxed_in": "r²SCAN", "starting_structure": "a calculated one from the Alexandria database"}, "ground_state": {"method": "r²SCAN", "program": "dft", "energy_above_hull_meV_per_atom": 24, "magnetic_order": "antiferromagnetic"}, "notes_on_the_results": {"notes": ["The plasma frequency is 2.50 eV at 8° from the normal to the ab plane, 1.78 along b and 1.70 at 8° from a, with a root mean square of 2.02. On their own k-mesh, these sums have 0.35 states per eV and atom at the Fermi level.", "The resistivity times λ is 30.5 × 10⁻¹⁶ Ω m² at 6° from the normal to the ab plane, 48.5 along b and 61.1 at 6° from a, with a harmonic mean of 43.0."]}, "run_times": {"this_property": ["r²SCAN single point with band energies, 15 runs (14 atoms, 384 k-points, spin-polarised): from 81 s (bands at 88 k-points) to 4.9 min (bands at 692 k-points) on 16 vCPUs (Intel Xeon), summing to 49 min.", "BoltzTraP2, band interpolation and Boltzmann transport, 4 runs (14 atoms, 12 bands): from 3 s (198 irreducible k-points) to 12 s (1,513 irreducible k-points) on 4 vCPUs (Intel Xeon), summing to 25 s.", "BoltzTraP2, band interpolation and Boltzmann transport (14 atoms, 12 bands, 4,148 irreducible k-points): 38 s on 32 vCPUs (Intel Xeon).", "Together these used 13 vCPU-hours."]}}